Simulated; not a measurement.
{"formula": "Li3ErY2Se6", "space_group": "C2/m", "property": "band gap", "method": {"name": "HSE06, without phonons or spin–orbit coupling", "program": "our DFT code", "known_error": "In our tests on six semiconductors with 4f electrons in the core, HSE06's gap was narrower than the measured one, mostly an edge of absorption, by 0.35 eV on average and by up to 0.6."}, "notes": ["HSE06's band edges were sought on its k-mesh, at points where the ground state's bands lie at or near their edges, and where its own levels pointed to a narrower gap. So a place that symmetry doesn't fix is usually taken from those bands, and is only rough.", "Real 4f levels can lie within the gap, and absorb light below it.", "Coordinates of k are in the reciprocal axes of the conventional cell.", "The remaining notes are on the crystal's structure and ground state.", "Er is calculated as trivalent, with its 4f electrons held in the core, so their moment and levels are left out. Its PAW file is pslibrary's, regenerated with an added f projector that was set by agreement with VASP."], "structure": {"cell": {"a": 7.011, "b": 12.146, "c": 6.895, "beta": 109.81}, "sites": [["Li", "2a", 0, 0, 0], ["Li", "4g", 0, 0.3338, 0], ["Er", "2d", 0, 0.5, 0.5], ["Y", "4h", 0, 0.1667, 0.5], ["Se", "4i", 0.2529, 0, 0.7506], ["Se", "8j", 0.2489, 0.3347, 0.751]], "relaxed_in": "r²SCAN", "starting_structure": "a calculated one from the Alexandria database"}, "values": {"band_gap_eV": 2.41, "gap_type": "indirect", "valence_top_at": "near k = (0.09, 0, −0.03)", "conduction_bottom_at": "zone-boundary point k = (0.5, 0.5, −0.5)", "least_direct_gap_eV": 2.99, "least_direct_gap_at": "near k = (0.01, 0.75, 0)"}, "ground_state": {"method": "r²SCAN", "program": "our DFT code", "energy_above_hull_meV_per_atom": 0, "band_gap_eV": 2.0, "magnetic_order_without_4f_moments": "none"}, "run_times": {"this_property": ["Our DFT code, HSE06 single point with band energies (12 atoms, 36 k-points, bands at 3 k-points): 1.9 min on 16 vCPUs (Intel Xeon)."]}}